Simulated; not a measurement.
{"kind": "the pinning of a ferroelectric domain wall by a point defect", "material": "ZrO₂", "phase": "the polar orthorhombic phase (Pca2₁), with its long axis a, its polar and spacer layers of oxygen stacked along b, and its polar axis c. Its non-polar parent is taken as the cubic fluorite", "condition": "on its own relaxed lattice", "wall": "180° wall on (100), with the tetragonal pattern reversed and the polar layers in register", "domains": "B is A under the operation (a,b,−c) about a cation's site of the cubic fluorite. The tetragonal pattern is the oxygen columns' alternating shift along a.", "route": "As the wall moves, the threefold oxygens pass through the cations' plane, into the next tetrahedron along c.", "defect": "Si in place of Zr, neutral", "site": "at (0, 0, 0) of the non-polar parent's cell", "method": "Plane-wave PAW DFT at 0 K, with no applied field and no zero-point energy, in our DFT code, whose builds are named with the runs below. The main method is r²SCAN+rVV10, on whose forces the structures were relaxed. The periodic cell has 192 sites and two walls, and is 42 Å long. Its vectors are held at the clean cell's, midway through a step. The defect repeats every 7.2 Å along the wall, one to 51 Å², and every energy is for that area. One wall was put at 6 places, 2.6 Å apart. At each, the defect began on its own site, wherever the switching had carried that, and its diffusion wasn't searched. Deep in a domain the defect lies 11.9 Å or more from either wall. Each time DFT relaxed it, the learned potential PET-MAD then relaxed 11 shaken copies, and DFT tried the lowest other forms that it found, and those from the wall's other places, if any. PET-MAD also relaxed up to 8 starts each time with one nearby oxygen moved by about 1 Å. DFT tried up to three low forms from those, and any like forms from the other places, short of a hop, which lowered 1 of the 8 structures, by up to 0.01 eV. At its lowest place, the host's moves and any empty site count from a clean cell whose wall lies only about there, which can shift them by 0.1 Å or more. A climbing elastic band joins each place to the next. It began on the clean wall's path, and on another too where PET-MAD found a lower one from other orders of the moving rows. Those bands passed a lower form, which was relaxed as a further place, without shaken copies. Its band was split there, and the parts were relaxed again. So no one barrier is given for the step through the defect. The values in r²SCAN, PBEsol, LDA and HSE06 are single points on the main method's structures, stretched to each one's own lattice, which tend to agree better than separate relaxations would. Our DFT code's energies are on a shifted 2×2×1 k-mesh, at a cutoff of 540 eV (510 in HSE06). Its search for lower electronic states was on for each of those points, which were closed shells, without spin.", "numerical_checks": "For 55 cases in AlN, GaN and ZnO, a cell of 1.5 or 2 times the area, with longer columns, changed 54 bindings by 0.012 eV on average (7% of their mean size, and 0.15 eV at most, though some under 0.04 eV rose by half or more), and one by 0.22 eV, or 46% (GaN's N vacancy with a charge of +3, which took another form in the wider cell). But the barrier through the defect, less the clean wall's, fell in 46 of the 47 that have one, on average by about 100% of its mean size, and in nine enough to change its sign. For three defects in PbTiO₃, at 2.25 times the area, those two changes were 27% and 87%. For six at HfO₂'s Pbca wall, at twice the area, they were 7% and 104%, and for a charged vacancy the second changed sign. At another of HfO₂'s (010) walls three bindings fell by 8 to 38%, most for a charged vacancy that had held the wall partway through a step. So barriers, and such bindings, hold only for the cell that is named. Other walls of fluorites, and the niobates, hadn't been compared so. In 16 cases VASP's bindings on the same structures differed by 4% on average. Three times as many shaken copies changed none of 15 defects in AlN, HfO₂ and PbTiO₃ by over 1 meV, but shakes can miss a lower form altogether. Only fluorites can have had such starts, and the method says if they did. ", "series": ["The 180° wall on (100), with the tetragonal pattern reversed and the polar layers in register, moving so that the threefold oxygens pass through the cations' plane, into the next tetrahedron along c, in ZrO₂, on its own relaxed lattice, with a defect at (0, 0, 0) of the non-polar parent's cell, in a supercell of 192 sites, changing the defect", "The 180° wall on (100), with the tetragonal pattern reversed and the polar layers in register, moving so that the threefold oxygens pass through the cations' plane, into the next tetrahedron along c, with Si in place of a cation, neutral, at (0, 0, 0) of the non-polar parent's cell, in a supercell of 192 sites, changing the crystal"], "lab_check": "No measured wall energy, barrier or binding energy was found for HfO₂ or ZrO₂, so these values are unchecked. Of the first twelve 180° walls calculated in Hf₀.₅Zr₀.₅O₂, the main method's lowest is the one that is locally Pbca, which is the one that has been imaged (PMC8814215). That is a weak test, since earlier calculations agree. A preprint's line scans find more La at two of HfO₂'s walls than in the domains (arXiv:2603.15041), and our mark, set beforehand, was that La paired with a vacancy binds by over 0.05 eV at more than half of the walls. It does so at four of the six that were calculated, one of them by only 0.07 eV, and the other two give no binding, since the vacancy hops. That too is weak, as it tests only a sign, and our rule for telling a hop was settled after those runs.", "doubts": ["The defect's own distortion blurs where the wall lies, so the wall's places are only numbered, as the bands join them. A wall can slide as it relaxes, and several starts can end as one, so the numbered places needn't be those where it was put, nor evenly spaced.", "Some of these results are doubtful; see the notes after them."], "frame": "The wall lies in the xy plane, with the domain A above it and B below, and a step moves it upwards, so that B grows. From the non-polar parent, A's cations are shifted against its anions towards +x, and B's towards −x, and at a 90° wall both towards +z as well. A row is a line of atoms along x.", "meanings": "The binding energy is how far the lowest of the wall's places lies below the defect deep in the domain that it prefers. It's about zero or negative for a defect that repels the wall. The highest climb is the largest rise from any place to a later one as the wall passes, where steps beyond those calculated are taken to have the clean barrier.", "binding_energy_eV": {"r²SCAN+rVV10": -0.113, "r²SCAN": -0.093, "PBEsol": -0.065, "LDA": -0.135, "HSE06": -0.065}, "energy_deep_in_B_less_that_deep_in_A_eV": {"r²SCAN+rVV10": -0.031, "r²SCAN": -0.031, "PBEsol": -0.026, "LDA": -0.026, "HSE06": -0.03}, "clean_wall's_barrier_eV": {"r²SCAN+rVV10": 0.077, "r²SCAN": 0.071, "PBEsol": 0.086, "LDA": 0.103, "HSE06": 0.079}, "highest_climb_to_pass_the_defect_upwards_and_downwards_eV": {"r²SCAN+rVV10": [0.798, 0.828], "r²SCAN": [0.876, 0.908], "PBEsol": [0.666, 0.692], "LDA": [0.698, 0.724], "HSE06": [0.861, 0.892]}, "agreement": "The methods agree on the sign of the defect's binding energy to the wall, and span 52% of the largest value. The methods agree on the sign of the highest climb to pass the defect, in the harder direction, less the clean wall's barrier, and span 27% of the largest value.", "as_the_wall_passes": {"states": ["defect deep in A", "wall at place 1", "top of band 1", "wall at place 2", "top of band 2", "wall at place 3", "top of band 3", "wall at place 4", "top of band 4", "wall at place 5", "top of band 5", "wall at place 6", "top of band 6", "wall at place 7", "defect deep in B"], "energies_eV": {"r²SCAN+rVV10": [0.0, 0.113, 0.762, 0.528, 0.661, 0.631, 0.73, 0.252, 0.798, 0.082, 0.1, 0.089, 0.659, 0.156, -0.031], "r²SCAN": [0.0, 0.113, 0.837, 0.573, 0.705, 0.686, 0.782, 0.283, 0.876, 0.062, 0.083, 0.074, 0.686, 0.137, -0.031], "PBEsol": [0.0, 0.104, 0.575, 0.468, 0.601, 0.566, 0.666, 0.119, 0.578, 0.039, 0.07, 0.055, 0.489, 0.145, -0.026], "LDA": [0.0, 0.11, 0.578, 0.498, 0.64, 0.586, 0.698, 0.109, 0.547, 0.126, 0.156, 0.13, 0.54, 0.173, -0.026], "HSE06": [0.0, 0.114, 0.851, 0.604, 0.741, 0.723, 0.828, 0.248, 0.861, 0.034, 0.069, 0.059, 0.68, 0.131, -0.03]}}, "in_r²SCAN+rVV10": {"clean_wall_energy_mJ_per_m2": 232, "single_domain": {"lattice_Å": {"a": 5.271, "b": 5.06, "c": 5.083}, "change_of_polarisation_as_the_wall_passes_by_Berry_phases_µC_per_cm2": 132.8}, "deep_in_A": {"Si in place of Zr": {"distances_to_the_nearest_counter_ions_Å": [1.67, 1.67, 1.69, 1.69, 2.63, 2.63, 2.79, 2.85], "Bader_charge": 3.3}, "furthest_move_of_a_host_atom": "O, by 0.96 Å"}, "deep_in_B": {"Si in place of Zr": {"distances_to_the_nearest_counter_ions_Å": [1.67, 1.67, 1.69, 1.69, 2.64, 2.64, 2.79, 2.84], "Bader_charge": 3.3}, "furthest_move_of_a_host_atom": "O, by 0.96 Å"}, "at_the_lowest_of_the_wall's_places": {"Si in place of Zr": {"distances_to_the_nearest_counter_ions_Å": [1.64, 1.69, 1.7, 1.7, 2.69, 2.73, 3.09, 3.13], "Bader_charge": 3.27}, "furthest_move_of_a_host_atom": "O, by 0.44 Å"}}, "from_the_last_filled_level_to_the_first_empty_one_on_the_k-mesh_deep_in_A_deep_in_B_and_at_the_lowest_place_eV": {"r²SCAN+rVV10": [4.3, 4.27, 4.34], "HSE06": [5.43, 5.4, 5.48], "with_the_walls_and_no_defect": {"r²SCAN+rVV10": 4.28, "HSE06": 5.4}}, "structure_in_r²SCAN+rVV10": {"about": "The atoms within 3.9 Å of the defect at the lowest of the wall's places, in Å from it.", "atoms": ["Si 0.000 0.000 0.000", "O -1.021 -1.087 -0.682", "O -0.433 -0.138 1.631", "O 1.606 -0.367 0.411", "O 0.405 1.260 -1.070", "O 1.217 -1.245 -2.054", "O 0.582 2.309 1.342", "Zr 1.679 0.699 2.376", "Zr 1.966 -2.362 -0.305", "O -2.064 1.592 -1.662", "O 0.444 -2.884 1.143", "O -2.122 1.964 1.321", "Zr -0.839 -2.030 2.626", "Zr -0.668 -2.181 -2.560", "Zr 1.862 0.488 -2.847", "Zr 1.753 2.967 -0.174", "O -3.639 -0.212 0.443", "O -1.414 -0.508 -3.414", "O 3.044 1.634 -1.458", "O 3.030 1.883 1.187", "Zr -0.712 2.846 -2.548"]}, "notes_on_the_results": {"doubts": ["Deep in A the defect shifted 1 of the rows beside it by over a third of a reversal.", "Deep in B the defect shifted 1 of the rows beside it by over a third of a reversal.", "By symmetry the defect's site is alike in both domains, so the 0.03 eV between them comes from the cell's size, the walls' potential or a missed form.", "Band 4 has a well on its way. Between its images the highest climbs, upwards and downwards, are 0.60 and 0.71 eV in r²SCAN+rVV10, while the other values count only its top and its ends."]}, "run_times": ["r²SCAN+rVV10 relaxation of the unit cell in our DFT code, with starts or steps proposed by the learned potential PET-MAD, and its Berry phases (12 atoms): 42 s on 8 vCPUs (AMD EPYC).", "r²SCAN+rVV10 relaxations and elastic bands of a clean wall in our DFT code, with starts or steps proposed by the learned potential PET-MAD and a rough term for long-range fields (96 atoms): 1,912 s on 16 vCPUs (Intel Xeon).", "r²SCAN+rVV10 single points in our DFT code, with a search for lower electronic states, 3 runs (96 to 192 atoms): 589 to 3,769 s each on 16 vCPUs (AMD EPYC, Intel Xeon).", "r²SCAN+rVV10 relaxations and elastic bands of the clean wall in the defect's cell, in our DFT code, with starts or steps proposed by the learned potential PET-MAD (192 atoms): 2,374 s on 32 vCPUs (AMD EPYC).", "r²SCAN+rVV10 relaxations of the defect with the wall at one place, in our DFT code, with starts or steps proposed by the learned potential PET-MAD, 9 runs (192 atoms): 188 to 1,162 s each on 16 vCPUs (AMD EPYC, Intel Xeon).", "r²SCAN+rVV10 relaxations in our DFT code, where the defect's forms at the wall's places differed, from each other's, 3 runs (192 atoms): 433 to 3,501 s each on 16 vCPUs (AMD EPYC).", "a search by the learned potential PET-MAD for forms of the defect with one anion moved far, and r²SCAN+rVV10 relaxations in our DFT code of any low ones, 8 runs (192 atoms): 77 to 891 s each on 16 vCPUs (AMD EPYC, Intel Xeon).", "r²SCAN+rVV10 elastic bands of one step of the wall, in our DFT code, with starts or steps proposed by the learned potential PET-MAD, 5 runs (192 atoms): 1,189 to 6,459 s each on 16 vCPUs (AMD EPYC, Intel Xeon).", "r²SCAN+rVV10 elastic band in our DFT code, repeated with more images, with starts or steps proposed by the learned potential PET-MAD, 2 runs (192 atoms): 814 to 5,078 s each on 16 vCPUs (Intel Xeon).", "r²SCAN relaxation of the unit cell in our DFT code, with starts or steps proposed by the learned potential PET-MAD, and its Berry phases (12 atoms): 49 s on 8 vCPUs (AMD EPYC).", "r²SCAN single points in our DFT code, with a search for lower electronic states, 2 runs (192 atoms): 1,275 to 3,371 s each on 16 vCPUs (Intel Xeon).", "PBEsol relaxation of the unit cell in our DFT code, with starts or steps proposed by the learned potential PET-MAD, and its Berry phases (12 atoms): 51 s on 8 vCPUs (AMD EPYC).", "PBEsol single points in our DFT code, with a search for lower electronic states, 2 runs (192 atoms): 203 to 665 s each on 16 vCPUs (AMD EPYC, Intel Xeon).", "LDA relaxation of the unit cell in our DFT code, with starts or steps proposed by the learned potential PET-MAD, and its Berry phases (12 atoms): 42 s on 8 vCPUs (AMD EPYC).", "LDA single points in our DFT code, with a search for lower electronic states, 2 runs (192 atoms): 201 to 890 s each on 16 vCPUs (AMD EPYC, Intel Xeon).", "HSE06 relaxation of the unit cell in our DFT code, with starts or steps proposed by the learned potential PET-MAD (12 atoms): 51 s on 8 vCPUs (AMD EPYC).", "HSE06 single points in our DFT code, with a search for lower electronic states, 2 runs (192 atoms): 3,836 to 12,796 s each on 32 vCPUs (Intel Xeon)."]}